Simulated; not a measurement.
{"formula": "Rb2Li4BiSb", "space_group": "Pmm2", "property": "orbital make-up of the electronic states", "method": {"name": "r²SCAN+rVV10, with Löwdin's projections of the states", "program": "our DFT code", "known_error": "In our tests on 61 crystals, our DFT code and VASP agreed within 0.05 eV on a centre and 1 point on a share nine times in ten, but another choice of orbitals often changes a share by 10 to 60% of itself, and typically moves a centre by 0.1 eV, or by 0.3 for an early metal's d and 0.7 for a metal's p."}, "notes": ["Our DFT code projects the states on free atoms' orbitals, made orthogonal by Löwdin's method, and our own script averages over energy, so counts and shares are approximate.", "A shell's centre is the mean energy of the middle 80% of its filled states, over all its element's atoms, and its marks are the means around their 10% and 90% points. Its count includes its share of the bonds, so a formally empty shell has one too.", "Energies are from the valence-band top, and states are counted down to −17 eV. A shell may have gaps between its marks, so its centre is a mean and needn't be a level. Weight in a distant band can pull a mark far out, and the centre too.", "The shares of the highest filled and the lowest empty state are means over any states that are degenerate with them. Those within 0.3 eV can differ, since a flatter band nearby can outweigh that state.", "These states are calculated without spin–orbit coupling, which would split Bi 6p, Rb 4p and Sb 5p.", "The remaining notes are on the crystal's structure and ground state.", "Without spin–orbit coupling, the gap in r²SCAN+rVV10 of a compound of Pb, Bi or Po can be far wider than the real one, as it is in PbTe and Bi₂Te₃.", "With spin–orbit coupling a gap in r²SCAN+rVV10 is usually too narrow, so it needn't be nearer the real one than the gap without."], "caution": "Some of these results are doubtful; see the notes after them.", "values": {"filled_shells": {"Rb 4p": {"electrons_per_atom": 6.0, "centre_eV": -12.23, "lower_mark_eV": -12.3, "upper_mark_eV": -12.2}, "Bi 6s": {"electrons_per_atom": 1.7, "centre_eV": -9.78, "lower_mark_eV": -9.9, "upper_mark_eV": -9.4}, "Bi 6p": {"electrons_per_atom": 4.8, "centre_eV": -1.2, "lower_mark_eV": -2.2, "upper_mark_eV": -0.5}, "Sb 5s": {"electrons_per_atom": 1.7, "centre_eV": -8.24, "lower_mark_eV": -8.3, "upper_mark_eV": -7.6}, "Sb 5p": {"electrons_per_atom": 4.9, "centre_eV": -1.34, "lower_mark_eV": -2.2, "upper_mark_eV": -0.6}}, "shares_within_0.3_eV_of_the_valence_band_top_percent": {"Bi 6p": 59, "Sb 5p": 35, "the rest": 5}, "shares_within_0.3_eV_of_the_conduction_band_bottom_percent": {"Sb 5s": 10, "Bi 6s": 10, "Bi 6p": 4, "Sb 5p": 4, "the rest": 71}, "shares_of_the_highest_filled_state_percent": {"Bi 6p": 61, "Sb 5p": 37, "the rest": 3}, "shares_of_the_lowest_empty_state_percent": {"Sb 5s": 13, "Bi 6s": 13, "Sb 5p": 1, "the rest": 73}}, "structure": {"cell": {"a": 4.821, "b": 7.353, "c": 6.734}, "sites": [["Rb", "1a", 0, 0, 0], ["Rb", "1d", 0.5, 0.5, 0.2155], ["Li", "2g", 0, 0.1893, 0.5109], ["Li", "2h", 0.5, 0.3047, 0.6962], ["Bi", "1b", 0, 0.5, 0.7677], ["Sb", "1c", 0.5, 0, 0.4484]], "relaxed_in": "r²SCAN+rVV10", "starting_structure": "a calculated one from the Open Quantum Materials Database"}, "ground_state": {"method": "r²SCAN+rVV10", "program": "our DFT code", "energy_above_hull_meV_per_atom": 1, "magnetic_order": "none"}, "notes_on_the_results": {"notes": ["The highest energy at which Rb 4p holds most of the states is −12.11 eV, and the next band begins 2.20 eV above that.", "The rest of the states lies in shells that aren't named, such as most elements' outer s, or in no orbital, as between the atoms. At the conduction-band bottom it is so large that the named shells are a poor description. Most metals' empty p shells aren't projected on, so their neighbours' counts and shares take in part of that weight."]}, "run_times": {"this_property": ["Our DFT code, r²SCAN+rVV10 single point with density of states (8 atoms, 120 k-points, 864-point k-mesh for the density of states): 31 s on 16 vCPUs (Intel Xeon)."]}}